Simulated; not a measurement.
{"formula": "K5InMo4O16", "space_group": "C2/c", "property": "Bader charges", "method": {"name": "r²SCAN, with Bader's analysis of the density", "program": "our DFT code", "known_error": "In our tests on over 100 crystals, our DFT code's and VASP's mean charges of an element differed by 0.01 e in the median, and by about 0.3 e at most, in perchlorates, where our DFT code's match a calculation with all the electrons."}, "notes": ["Sites are numbered by element in the order of the structure's list, and are given only where an element's atoms differ by 0.05 e or more.", "A Bader charge is not an oxidation state: in a salt it's usually smaller, and in an alloy it also counts how the atoms share the space.", "Our own script averages the atoms' charges, and gives any maximum of the density on a bond between two like atoms of a non-metal or metalloid to those atoms.", "The remaining notes are on the crystal's structure and ground state.", "A measured crystal that otherwise matches it is reported with a distortion to a lower symmetry, which the calculated one lacks.", "In a wide-gap oxide of Ti, V, Nb, Ta, Mo or W, the gap in r²SCAN is typically 0 to 15% below the measured edge of absorption, by our tests."], "structure": {"cell": {"a": 14.614, "b": 12.091, "c": 10.491, "beta": 113.82}, "sites": [["K", "4e", 0, 0.1082, 0.25], ["K", "8f", 0.2067, 0.3706, 0.5704], ["K", "8f", 0.2191, 0.099, 0.0646], ["In", "4e", 0, 0.6143, 0.25], ["Mo", "8f", 0.088, 0.3666, 0.1342], ["Mo", "8f", 0.1034, 0.1344, 0.659], ["O", "8f", 0.0213, 0.0943, 0.9198], ["O", "8f", 0.0294, 0.3147, 0.4], ["O", "8f", 0.0948, 0.3997, 0.9703], ["O", "8f", 0.1062, 0.4919, 0.2347], ["O", "8f", 0.1074, 0.272, 0.7341], ["O", "8f", 0.1548, 0.1327, 0.534], ["O", "8f", 0.1701, 0.0345, 0.7856], ["O", "8f", 0.1747, 0.2633, 0.2196]], "relaxed_in": "r²SCAN", "starting_structure": "a measured one from the Crystallography Open Database"}, "values": {"mean_charges_e": {"K": 0.88, "In": 2.07, "Mo": 2.7, "O": -1.08}, "charges_of_unlike_sites_e": {"O1": -1.03, "O2": -0.99, "O3": -1.14, "O4": -1.13, "O5": -1.17, "O6": -1.05, "O7": -1.09, "O8": -1.04}, "mean_basin_volumes_Å3": {"K": 19.4, "In": 11.8, "Mo": 10.8, "O": 17.0}}, "ground_state": {"method": "r²SCAN", "program": "our DFT code", "energy_above_hull_meV_per_atom": 0, "magnetic_order": "none"}, "notes_on_the_results": {"notes": ["The remaining notes are on the crystal's structure and ground state.", "The crystal's relaxation began in space group Cc with 52 atoms in the primitive cell, and ended within 0.03 Å of the higher symmetry of space group C2/c."]}, "run_times": {"this_property": ["Our DFT code, r²SCAN single point with Bader charges (52 atoms, 48 k-points): 73 s on 16 vCPUs (AMD EPYC)."]}}